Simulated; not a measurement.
{"formula": "Hf4RhN2", "space_group": "Cmcm", "property": "plasma frequency and Fermi velocity", "method": {"name": "r²SCAN", "program": "The DFT code and BoltzTraP2 26.3.1", "known_error": "In our tests on 28 metals, its plasma frequencies missed the measured ones by 13% in the median and were mostly too high, most of all in the magnets Fe and FeSn, at 1.7 and 2.6 times the measured."}, "notes": ["BoltzTraP2 interpolated the bands from 1188 irreducible k-points. The sums over the Fermi surface are at 300 K, without spin–orbit coupling. The plasma frequency is Drude's, unscreened. All electrons are taken to have one mean free path λ, which isn't calculated. Correlations that make electrons heavier are left out."], "structure": {"cell": {"a": 3.265, "b": 11.018, "c": 11.643}, "sites": [["Hf", "4a", 0, 0, 0], ["Hf", "4c", 0, 0.4253, 0.25], ["Hf", "8f", 0, 0.2673, 0.6092], ["Rh", "4c", 0, 0.1095, 0.25], ["N", "8f", 0, 0.3661, 0.0582]], "relaxed_in": "r²SCAN", "starting_structure": "a calculated one from the Alexandria database"}, "values": {"plasma_frequency_eV": 3.55, "rms_fermi_velocity_1e5_m_per_s": 4.31, "resistivity_times_mean_free_path_1e-16_ohm_m2": 17.9, "lowest_plasma_frequency_eV": 2.12, "highest_plasma_frequency_eV": 4.6, "resistivity_times_mean_free_path_along_best_axis_1e-16_ohm_m2": 11.1, "resistivity_times_mean_free_path_along_worst_axis_1e-16_ohm_m2": 44.4}, "ground_state": {"method": "r²SCAN", "program": "dft", "energy_above_hull_meV_per_atom": 26, "magnetic_order": "none"}, "notes_on_the_results": {"notes": ["The plasma frequency is 4.60 eV along a, 3.48 along b and 2.12 along c, with a root mean square of 3.55. On their own k-mesh, these sums have 0.39 states per eV and atom at the Fermi level.", "The resistivity times λ is 11.1 × 10⁻¹⁶ Ω m² along a, 18.4 along b and 44.4 along c, with a harmonic mean of 17.9."]}, "run_times": {"this_property": ["r²SCAN single point with band energies, 7 runs (14 atoms, 240 k-points): from 11 s (bands at 90 k-points) to 2.0 min (bands at 1,188 k-points) on 16 vCPUs, summing to 6.4 min.", "BoltzTraP2, band interpolation and Boltzmann transport, 4 runs (14 atoms, 7 bands): from 4 s (90 irreducible k-points) to 11 s (1,188 irreducible k-points) on 4 vCPUs (AMD EPYC), summing to 25 s.", "Together these used 1.7 vCPU-hours."]}}